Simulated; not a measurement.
{"formula": "Ge", "space_group": "Fd-3m", "property": "point defect", "of": {"defect": "B on Ge's site", "site": ["Ge", "8a", 0.125, 0.125, 0.125]}, "method": {"name": "DD-RSH-CAM supercell at one k-point, with the atoms held where r²SCAN left them after a search in PBEsol, and corrected for its size", "program": "VASP 6.6.1, with our DFT code for the band gap and the permittivities, and pydefect 0.10.1 for the correction", "known_error": "Four deep acceptors' levels were 0.4 to 1.2 eV deeper than measured."}, "notes": ["Only the nearest neighbours are listed, so longer bonds may be left out."], "caution": "Some of these results are doubtful; see the notes after them.", "values": {"host_band_gap_eV": 1.49, "stable_charges": [0, -1], "transition_levels": [{"charges": "0/-1", "above_valence_band_eV": null, "below_conduction_band_eV": null}]}, "structure": {"origin_choice": 2, "cell": {"a": 15.249}, "sites": [["Ge", "8a", 0.125, 0.125, 0.125], ["Ge", "32e", 0.2169, 0.2169, 0.2169], ["Ge", "96g", 0.0674, 0.0674, 0.3704]], "relaxed_in": "r²SCAN", "starting_structure": "a calculated one from the Materials Project"}, "ground_state": {"method": "r²SCAN", "program": "our DFT code", "energy_above_hull_meV_per_atom": 45, "magnetic_order": "none"}, "notes_on_the_results": {"notes": ["Charges from +1 to −1 were calculated, in a supercell of 68 atoms whose images lie 10.8 Å apart. There, at one mean-value k-point, away from Γ, VASP relaxed eight defect structures with PBEsol, and then, with r²SCAN, the best at each charge that the defect held. A relaxation stops, often at its first step in the second functional, once it is predicted to gain under 4 meV more in the first or 8 meV in the second, and that gain is counted. One that runs out of steps may have up to 50 meV left. The size correction (after Kumagai and Oba) uses a static permittivity of 11.6. Of three sites it is on the one that is lowest at a charge of −1, by 0.12 and 0.24 eV in PBEsol. Its other charges were started only there, and on another site its levels may differ.", "VASP then ran DD-RSH-CAM on three of the defect's structures and on the perfect cell, with the atoms held. Those are the states that were stable in r²SCAN or might become so, and the hybrid hasn't tested any other charge. The valence-band top is the perfect cell's highest level, moved by r²SCAN's step from its k-point to the true top, and the gap of 1.5 eV is DD-RSH-CAM's by our DFT code. DD-RSH-CAM's share of exact exchange falls from 100% at short range to 9% at long range, which is the inverse of the crystal's electronic permittivity, and is half way between at 0.4 Å.", "A carrier is widely spread in the hybrid. In so small a cell its exchange with itself and the size correction then make its level too deep, so that isn't settled. In our tests such acceptors came out 0.15 to 0.35 eV deeper than measured.", "A charge of +1 isn't counted, since its last carriers are probably the band's own, which only so small a cell holds near the defect.", "As the Fermi level rises through the gap, the defect's charge seems to go from +1 to 0, then −1. (+1/0) isn't settled, and came out 0.03 eV above the valence-band top and 1.47 eV below the conduction-band bottom. (0/−1) isn't settled, and came out 0.23 eV above the valence-band top and 1.26 eV below the conduction-band bottom.", "Counting from the valence-band top, the study from r²SCAN's energies, in HSE06's gap of 1.4 eV, has (0/−1) at 0.08 eV. That puts (0/−1) 1.34 eV below HSE06's conduction-band bottom.", "At a charge of −1, it has 4 Ge at 2.12 Å, where Ge had 4 Ge at 2.43 Å. At a charge of 0, with one unpaired electron, it has 4 Ge at 2.11 Å, where Ge had 4 Ge at 2.43 Å. At a charge of +1, it has 4 Ge at 2.11 Å, where Ge had 4 Ge at 2.43 Å.", "At a charge of +1 and 0 a carrier has a wide orbital, which in so small a cell gains up to 0.13 eV too much by exchange with itself, so it may be bound that much less.", "The remaining notes are on the crystal's structure and ground state.", "Another structure of this formula, a measured one (COD 9011999) in space group Fd-3m too but with its atoms arranged differently, lies 44 meV per atom below the crystal.", "At its size, the gap in r²SCAN is typically 20 to 40% too narrow, by our tests, and can be under half the real one."]}, "run_times": {"this_property": ["Our DFT code, r²SCAN DFPT permittivity and Born charges with their ground state (34 atoms, 3×3×3 k-mesh, 4×4×4 k-mesh for the density and further k-points of its own for the field's response): 3.1 min on 16 vCPUs (AMD EPYC).", "Our DFT code, RPA@r²SCAN dielectric matrix at one q-point with its ground state (34 atoms, 1 k-point, 3,698 empty bands, 100 eV screening cutoff): 3.1 min on 16 vCPUs (AMD EPYC).", "Our DFT code, DD-RSH-CAM single point (34 atoms, 16 k-points): 2.5 min on 16 vCPUs (AMD EPYC).", "Our DFT code, DD-RSH-CAM's screened stand-in single point with band energies (34 atoms, 16 k-points, bands at 1 k-point): 2.2 min on 32 vCPUs (AMD EPYC).", "Our DFT code, r²SCAN single point (34 atoms, 16 k-points): 17 s on 4 vCPUs (AMD EPYC).", "Our DFT code, HSE06 single point with band energies (34 atoms, 16 k-points, bands at 1 k-point): 1.9 min on 32 vCPUs (AMD EPYC).", "Our DFT code, r²SCAN single point with band energies (34 atoms, 3×3×3 k-mesh, bands at 4 k-points): 10 s on 16 vCPUs (AMD EPYC).", "Our DFT code, r²SCAN DFPT Γ-point phonons, permittivity and Born charges with their ground state (34 atoms, 3×3×3 k-mesh, 4×4×4 k-mesh for the density and further k-points of its own for the field's response): 4.8 min on 16 vCPUs (AMD EPYC).", "pydefect, finite-size charge corrections, 10 runs: 2 to 3 s each on 4 vCPUs (AMD EPYC), summing to 28 s.", "Its runs, timed or not, include those on the perfect crystal, and the semilocal search for the defect's structures."]}}